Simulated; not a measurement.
{"formula": "MnPdO6", "space_group": "P1", "property": "orbital make-up of the electronic states", "method": {"name": "r²SCAN+rVV10, with Löwdin's projections of the states", "program": "our DFT code", "known_error": "In our tests on 61 crystals, our DFT code and VASP agreed within 0.05 eV on a centre and 1 point on a share nine times in ten, but another choice of orbitals often changes a share by 10 to 60% of itself, and typically moves a centre by 0.1 eV, or by 0.3 for an early metal's d and 0.7 for a metal's p."}, "notes": ["Our DFT code projects the states on free atoms' orbitals, made orthogonal by Löwdin's method, and our own script averages over energy, so counts and shares are approximate.", "A shell's centre is the mean energy of the middle 80% of its filled states, over all its element's atoms, and its marks are the means around their 10% and 90% points. Its count includes its share of the bonds, so a formally empty shell has one too.", "What a shell has below the lowest energy that is counted, as in the 2s bands of N, O and F, is left out, so its count can be short.", "Energies are from the valence-band top, and states are counted down to −12 eV. A shell may have gaps between its marks, so its centre is a mean and needn't be a level. Weight in a distant band can pull a mark far out, and the centre too.", "The shares of the highest filled and the lowest empty state are means over any states that are degenerate with them. Those within 0.3 eV can differ, since a flatter band nearby can outweigh that state.", "The rest of the states lies in shells that aren't named, such as most elements' outer s, or in no orbital, as between the atoms. Most metals' empty p shells aren't projected on, so their neighbours' counts and shares take in part of that weight.", "The remaining notes are on the crystal's structure and ground state.", "Without a U, the gap in r²SCAN+rVV10 of a compound with moments on an open d shell can be several times too narrow.", "r²SCAN+rVV10 can choose the wrong magnetic order, or give one to a crystal that really has none."], "caution": "The crystal's structure or ground state is in some doubt; see the notes after the results.", "values": {"filled_shells": {"Mn 3d": {"electrons_per_atom": 4.8, "centre_eV": -3.51, "lower_mark_eV": -5.8, "upper_mark_eV": -0.5}, "Pd 4d": {"electrons_per_atom": 7.7, "centre_eV": -4.01, "lower_mark_eV": -6.0, "upper_mark_eV": -0.7}, "O 2p": {"electrons_per_atom": 4.5, "centre_eV": -2.75, "lower_mark_eV": -5.6, "upper_mark_eV": -0.5}}, "shares_within_0.3_eV_of_the_valence_band_top_percent": {"O 2p": 70, "Pd 4d": 15, "Mn 3d": 13, "the rest": 2}, "shares_within_0.3_eV_of_the_conduction_band_bottom_percent": {"O 2p": 68, "Mn 3d": 24, "Pd 4d": 6, "the rest": 2}, "shares_of_the_highest_filled_state_percent": {"O 2p": 71, "Pd 4d": 15, "Mn 3d": 13, "the rest": 2}, "shares_of_the_lowest_empty_state_percent": {"O 2p": 66, "Mn 3d": 27, "Pd 4d": 5, "the rest": 2}}, "structure": {"cell": {"a": 4.582, "b": 4.901, "c": 4.92, "alpha": 117.4, "beta": 100.11, "gamma": 100.8}, "sites": [["Mn", "1a", 0, 0, 0], ["Pd", "1a", 0.9627, 0.6265, 0.3496], ["O", "1a", 0.1766, 0.0289, 0.3879], ["O", "1a", 0.1936, 0.7324, 0.7819], ["O", "1a", 0.2181, 0.3666, 0.1082], ["O", "1a", 0.7295, 0.857, 0.6307], ["O", "1a", 0.7339, 0.5715, 0.9537], ["O", "1a", 0.7526, 0.1779, 0.2463]], "relaxed_in": "r²SCAN+rVV10", "starting_structure": "a calculated one from the Open Quantum Materials Database"}, "ground_state": {"method": "r²SCAN+rVV10", "program": "our DFT code", "energy_above_hull_meV_per_atom": 578, "magnetic_order": "antiferromagnetic"}, "notes_on_the_results": {"notes": ["The remaining notes are on the crystal's structure and ground state.", "The crystal's relaxation began in space group C2 with 8 atoms in the primitive cell, and didn't keep that symmetry.", "Started from a learned potential's guess instead, DFT relaxes the crystal into another form, with space group P1 and 11.27 Å³ per atom, which is 10 meV per atom lower, and which the energy above the hull doesn't count."]}, "run_times": {"this_property": ["Our DFT code, r²SCAN+rVV10 single point with density of states (16 atoms, 168 k-points, 1,092-point k-mesh for the density of states, spin-polarised): 3.6 min on 16 vCPUs (AMD EPYC)."]}}